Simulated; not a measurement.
{"material": "amorphous Al₀.₈Sc₀.₂O₁.₀₉N₀.₂₇ on GaN", "family": "amorphous insulators on GaN and silicon carbide", "design": {"channel": "GaN", "host": "Al", "guest": "Sc", "share": 0.2, "nitrogen": 0.2}, "what": "band alignment of amorphous Al₀.₈Sc₀.₂O₁.₀₉N₀.₂₇ on GaN(0001)", "method": "The line-up is the mean of 10 stacks in r²SCAN, and the insulator's edges are the median of 6 vibrating cells in dielectric-dependent PBE0. All were quenched with the learned potential PET-MAD. The channel's edges are HSE06's, with spin–orbit coupling. The code is our DFT code, but for the channel's lattice and spin–orbit shift and the permittivity, which are VASP's. The interfaces are abrupt, with no interlayer. A stack has a gap if r²SCAN gives it over 0.3 eV at its one k-point. The others are averaged in, and the barriers are unsound if they are the majority. The optical permittivity is from r²SCAN in VASP.", "check_against_measurements": {"summary": "Barriers for holes were compared with 18 photoemission values from three groups, mostly of simple oxides on GaN. A change of insulator within one group's values was 0.63 eV off, against 1.03 eV for predicting no change, but among the metal oxides alone it was hardly better than predicting no change. Barriers for electrons failed the same check (1.6 eV off, no better than no change), and oxynitrides, the interface's own dipole and the other properties are unchecked.", "properties": {"barrier for holes": {"bar": "missed, with an error in a change of 0.63 eV, where 0.5 was allowed and predicting no change gives 1.03", "least_change_taken_as_resolved": "0.65 eV"}}, "failed": {"barrier for electrons": "an error in a change of 1.63 eV, against a bar of 0.50 and 1.60 for predicting no change"}}, "known_limit": "Against 12 measured cases on GaN and SiC, ten of this method's conduction edges were within about 0.8 eV, as often high as low. MgO's was about 3 eV too low, and that of an oxide of Al and Ti 1.5 eV too high. So a change in the barrier for electrons between insulators was no better than predicting none.", "caveats": ["By our own rule, a cell is partly crystallised if its cations' strongest Bragg peak is over half a perfect crystal's. Glassy ones have 0.15 to 0.4 of it, and some lie between.", "The hybrid's gaps of these glasses can miss those of real films by about 2 eV either way. Silica's is 9.9 eV against a measured 8.9 (Afanas'ev and Stesmans, 2000), and MgO's barriers on GaN are 2.3 eV for holes and 0.1 for electrons, against a measured 1.2 and 2.8 (Supardan and colleagues, 2019)."], "against_photoemission": "This very pair wasn't compared. In the check's Al₂O₃ on GaN, the insulator's conduction edge over the channel's valence edge is 0.13 eV above the median of 3 series of measurements (whose values span 0.8 eV), and the barrier for holes is within 0.1 eV of the median of 2 series of measurements (whose values span 0.8 eV). Nitrogen moves the valence edge, and this design may miss by another amount.", "percent_of_stacks_with_a_gap": 100.0, "channel_gap_ev": 3.154, "values": {"electron_barrier_ev": 1.819, "hole_barrier_ev": 0.689, "insulator_gap_ev": 5.662}, "standard_errors_of_sampling": {"electron_barrier_ev": 0.076, "hole_barrier_ev": 0.104, "insulator_gap_ev": 0.082}, "partly_crystallised_but_counted_with_the_rest": {"stacks": "0 of 10", "cells_of_the_glass": "0 of 6"}, "definitions": "The barrier for holes is the channel's valence edge less the insulator's, and that for electrons is the insulator's conduction edge less the channel's. By our own rule, the glass's valence edge passes over one filled level for every 20 anions, which in oxides usually puts it 0.2 to 0.7 eV under the highest, and with nitrogen can put it further. Its conduction edge passes over up to as many empty levels that are spread over fewer than ten atoms.", "run_times": ["r²SCAN and HSE06 on the channel's crystal in our DFT code (4 atoms): 11 s on 16 vCPUs (Intel Xeon).", "melt, quench and vibrations of the glass with PET-MAD, 6 runs (130 atoms): 1,307 to 3,997 s each on 4 vCPUs (AMD EPYC, Intel Xeon).", "r²SCAN relaxation of the glass in our DFT code, 6 runs (130 atoms): 165 to 505 s each on 16 vCPUs (Intel Xeon).", "levels of the glass in our DFT code, once with HSE06 and twice with dielectric-dependent PBE0, 6 runs (130 atoms): 205 to 364 s each on 16 vCPUs (AMD EPYC, Intel Xeon).", "melt and quench of the insulator on the channel with PET-MAD, 10 runs (306 atoms): 1,041 to 4,025 s each on 16 vCPUs (AMD EPYC, Intel Xeon).", "r²SCAN relaxation of the stack in our DFT code, 10 runs (396 atoms): 287 to 646 s each on 16 vCPUs (AMD EPYC, Intel Xeon)."]}